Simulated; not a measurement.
{"formula": "Bi2ZnB2O7", "space_group": "Pba2", "property": "relaxed structure and ground state", "method": {"name": "r²SCAN", "program": "VASP 6.6.1", "in_general": "The crystal is relaxed with density functional theory in VASP, a plane-wave PAW code, using r²SCAN, a meta-GGA functional, with spin. DFT starts from a learned potential's guess (PET-MAD or PET-OMat) where that lies near the starting structure, and from the starting structure too where the guess goes far. A few collinear magnetic orders are tried wherever a moment survives, and the relaxation keeps the starting symmetry unless such an order lowers it. All this is at 0 K, for perfectly ordered crystals, without zero-point energy, spin–orbit coupling, a Hubbard U or long-range dispersion forces. VASP gives the energies, forces and stresses, and our own optimiser moves the atoms and the cell, with the stress corrected for the finite cutoff.", "caveats": ["Spin–orbit coupling, which is left out, may narrow this gap. In our tests on 266 insulators with bismuth, pooled over methods from PBE and r²SCAN to hybrids and G₀W₀, it took 0.45 eV off the gap in the median, and up to 1.7."]}, "structure": {"cell": {"a": 10.837, "b": 11.008, "c": 4.905}, "sites": [["Bi", "4c", 0.0154, 0.1871, 0.0025], ["Bi", "4c", 0.18, 0.5323, 0], ["Zn", "4c", 0.2411, 0.2597, 0.5115], ["B", "4c", 0.015, 0.627, 0.4576], ["B", "4c", 0.1158, 0.9802, 0.4975], ["O", "2a", 0, 0, 0.6224], ["O", "2b", 0, 0.5, 0.3665], ["O", "4c", 0.0212, 0.6408, 0.7531], ["O", "4c", 0.0861, 0.2981, 0.3337], ["O", "4c", 0.1305, 0.6722, 0.3156], ["O", "4c", 0.1343, 0.023, 0.2426], ["O", "4c", 0.1979, 0.9161, 0.6456], ["O", "4c", 0.2, 0.175, 0.8449]], "relaxed_in": "r²SCAN", "starting_structure": "a measured one from the Crystallography Open Database", "before_relaxation": {"space_group": "Pba2", "cell": {"a": 10.823, "b": 11.016, "c": 4.884}, "sites": [["Bi", "4c", 0.0155, 0.1881, 0], ["Bi", "4c", 0.1813, 0.5331, 0.002], ["Zn", "4c", 0.2403, 0.2593, 0.5101], ["B", "4c", 0.0143, 0.626, 0.4534], ["B", "4c", 0.1162, 0.9792, 0.4934], ["O", "2a", 0, 0, 0.6204], ["O", "2b", 0, 0.5, 0.3654], ["O", "4c", 0.0214, 0.6423, 0.7556], ["O", "4c", 0.0863, 0.3003, 0.3263], ["O", "4c", 0.1303, 0.672, 0.3135], ["O", "4c", 0.1362, 0.0229, 0.2442], ["O", "4c", 0.1957, 0.912, 0.6478], ["O", "4c", 0.1997, 0.1749, 0.8457]]}}, "values": {"volume_Å3_per_atom": 12.19, "density_g_per_cm3": 7.0, "formation_energy_eV_per_atom": -1.931, "cohesive_energy_eV_per_atom": 5.09, "band_gap_eV": 2.95, "least_direct_gap_eV": 3.14, "magnetic_order": "none"}, "measured": ["Measured at an unlisted temperature: a = 10.823 Å, b = 11.016 Å and c = 4.884 Å (Li et al., Crystal Growth & Design, 2009; COD 4509555). The relaxed volume is 0.5% larger. In the measured cell, the relaxed fractional coordinates put every atom within 0.06 Å of its measured place."], "notes_on_the_results": {"notes": ["Relaxed Bi₂ZnB₂O₇: space group Pba2, 48 atoms in the primitive cell, 12.19 Å³ per atom, 7.00 g/cm³", "Neighbours: Bi1 has 6 O at 2.15 to 2.78 Å [2 more O at 3.06 to 3.11 Å]. Bi2 has 6 O at 2.18 to 2.68 Å [2 more O at 3.14 to 3.22 Å]. Zn has 4 O at 1.93 to 1.96 Å [ZnO₄ tetrahedron, angles 103 to 120°]. B1 has 4 O at 1.46 to 1.52 Å. B2 has 3 O (2 at 1.35 and 1 at 1.41 Å). O1 and O2 have 2 B at 1.41 to 1.48 Å (129 to 145° apart) and 2 Bi at 2.68 to 2.78 Å. O3 and O6 have 1 B at 1.35 to 1.46 Å and 2 Bi at 2.29 to 2.51 Å. O4 has 1 B at 1.50 Å, 1 Zn at 1.94 Å (B–O–Zn 125°) and 1 Bi at 2.17 Å. O5 has 1 B at 1.52 Å, 1 Zn at 1.95 Å (B–O–Zn 122°) and 2 Bi at 2.25 and 2.69 Å. O7 has 1 B at 1.35 Å, 1 Zn at 1.96 Å (B–O–Zn 120°) and 1 Bi at 2.53 Å. O8 has 1 Zn at 1.93 Å and 2 Bi at 2.15 and 2.18 Å. The shortest Bi–B distance is 3.05 Å, Bi–Zn 3.52 Å and Bi–Bi 3.72 Å.", "Formation energy: −1.931 eV per atom, from rhombohedral Bi (space group R-3m), hcp Zn (space group P6_3/mmc), α-rhombohedral B (space group R-3m) and O₂ molecules.", "Magnetism: no moments survive from a start with parallel spins.", "Band gap (r²SCAN): 2.95 eV, indirect, from Γ to the zone-boundary point k = (0, 0, 0.5). The least direct gap is 3.14 eV, at the zone-boundary point k = (0, 0, 0.5). Spin–orbit coupling, which is left out, may narrow this gap. In our tests on 266 insulators with bismuth, pooled over methods from PBE and r²SCAN to hybrids and G₀W₀, it took 0.45 eV off the gap in the median, and up to 1.7. Here k is in the reciprocal axes of the conventional cell."]}, "run_times": {"this_calculation": ["The learned potential PET-MAD, first guess at the structure, which DFT may not use (48 atoms): 22 s on 4 vCPUs (AMD EPYC).", "VASP, r²SCAN single point, 2 runs (48 atoms): 11 min (8 k-points, spin-polarised, light settings) and 20 min (32 k-points) on 16 vCPUs (Intel Xeon).", "The learned potential PET-OMat, finite-difference Hessian to precondition DFT's relaxation (48 atoms): 18 s on 4 vCPUs (AMD EPYC).", "VASP, r²SCAN relaxation (48 atoms, 8 k-points, 4 steps): 27 min on 16 vCPUs (AMD EPYC).", "VASP, r²SCAN single point with band energies (48 atoms, 16 k-points, bands at 70 k-points): 48 min on 16 vCPUs (Intel Xeon).", "Together these used 28 vCPU-hours."]}}